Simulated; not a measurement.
{"formula": "PtTiS4", "space_group": "P2/m", "property": "one free layer's structure and bands, and the energy to peel it off the crystal", "method": {"name": "r²SCAN+rVV10, with HSE06 for the gap that is marked so", "program": "dft", "known_error": "In our tests its exfoliation energies lay within the wide scatter of measurements for three crystals and 35% under the one measurement for a fourth, the gaps of 11 monolayers were on average a fifth narrower than tunnelling spectra give on a substrate (which itself narrows them), and the ionisation energies of three dichalcogenides were within 0.15 eV of the usual values on a substrate, so that with the narrow gaps their affinities came out 0.4 to 0.6 eV too large, while wide-gap BN's ionisation energy was 1.5 eV too small. Those tests were all without HSE06."}, "notes": ["The layer's other figures leave out spin–orbit coupling.", "The shortest contact between the crystal's layers is S–S.", "The layer was relaxed with about 14 Å of vacuum between its images, keeping its symmetry, and wasn't tested for distortions or unstable vibrations. Its cell is converged to about 0.3% by its stress, with any steps made between relaxations in fixed cells.", "The space group and the ground state are the bulk crystal's, as are the sizes of the errors in the later notes, though their warnings about the method hold for the layer too."], "caution": "Some of these results are doubtful; see the notes after them.", "values": {"exfoliation_energy_meV_per_Å2": 20.8, "exfoliation_energy_meV_per_atom": 71, "layer_band_gap_eV": 0.76, "layer_gap_is_direct": null, "layer_least_direct_gap_eV": 0.84, "layer_least_direct_gap_at": "Γ", "layer_band_gap_hse06_eV": 1.32, "layer_band_gap_with_spin_orbit_eV": 0.77, "layer_ionisation_energy_eV": 6.22, "layer_electron_affinity_eV": 5.46, "layer_magnetic_order": "none", "layer_thickness_between_outermost_nuclei_Å": 2.82, "layer_strain_when_freed_percent": {"least": -0.4, "greatest": -0.2}, "layer_spacing_in_the_crystal_Å": 5.7, "shortest_contact_between_layers_Å": 3.52}, "structure": {"free_layer": {"layer_group_in_its_standard_setting": "p2/m11", "cell": {"a": 3.471, "b": 5.83, "gamma": 90.0}, "columns": ["element", "x", "y", "height_Å"], "atoms": [["Pt", 0.0, 0.0, 0.0], ["Ti", 0.5, 0.5, 0.0], ["S", 0.0, 0.3349, -1.411], ["S", 0.5, 0.8444, -1.373], ["S", 0.5, 0.1556, 1.373], ["S", 0.0, 0.6651, 1.411]], "relaxed_in": "r²SCAN+rVV10"}, "bulk_crystal": {"cell": {"a": 5.841, "b": 3.485, "c": 5.697, "beta": 91.35}, "sites": [["Pt", "1a", 0, 0, 0], ["Ti", "1e", 0.5, 0.5, 0], ["S", "2m", 0.3298, 0, 0.7525], ["S", "2n", 0.1619, 0.5, 0.2392]], "relaxed_in": "r²SCAN+rVV10", "starting_structure": "a calculated one from the Alexandria database"}}, "ground_state": {"method": "r²SCAN+rVV10", "program": "dft", "energy_above_hull_meV_per_atom": 79, "magnetic_order": "none"}, "notes_on_the_results": {"notes": ["The layer's gap comes out indirect, with its valence top at Γ and its conduction bottom at a point 0.5 of the way from Γ to S, but by under 0.1 eV, too little for the method to settle.", "In HSE06, by the DFT code, at the same positions and without spin–orbit coupling, the layer's gap is 1.32 eV, direct or nearly so. The crystal's gap in HSE06 is 1.19 eV.", "In the DFT code's r²SCAN+rVV10, the layer's gap is 0.77 eV with spin–orbit coupling and 0.76 eV without.", "The remaining notes are on the crystal's structure and ground state.", "At its size, the gap in r²SCAN+rVV10 is typically 20 to 40% too narrow, by our tests, and can be under half the real one."]}, "run_times": {"this_property": ["r²SCAN+rVV10 single point, 11 runs (6 atoms): from 9 s (30 k-points) to 20 s (378 k-points) on 4 vCPUs (AMD EPYC), summing to 2.4 min.", "r²SCAN+rVV10 single point (6 atoms, 378 k-points): 7 s on 16 vCPUs (AMD EPYC).", "r²SCAN+rVV10 relaxation in a fixed cell, 4 runs (6 atoms, 54 k-points, cell with vacuum, 4 steps): 7 to 10 s each on 16 vCPUs (AMD EPYC), summing to 33 s.", "r²SCAN+rVV10 single point with band energies, 2 runs (6 atoms, 54 k-points, bands at 114 k-points, cell with vacuum): 9 s each on 16 vCPUs (AMD EPYC).", "r²SCAN+rVV10 single point with band energies, 2 runs (6 atoms, 54 k-points, bands at 55 k-points, cell with vacuum): 15 to 17 s each on 4 vCPUs (AMD EPYC).", "HSE06 single point with band energies (6 atoms, 70 k-points, bands at 9 k-points): 25 s on 32 vCPUs (AMD EPYC).", "HSE06 single point with band energies (6 atoms, 128 k-points, bands at 9 k-points): 18 s on 16 vCPUs (AMD EPYC).", "r²SCAN+rVV10+SOC single point with band energies (6 atoms, 30 k-points, bands at 12 k-points): 8 s on 16 vCPUs (AMD EPYC).", "Together these used 47 vCPU-minutes."]}}